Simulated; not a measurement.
{"formula": "Ti3W2O12", "space_group": "Pbcn", "property": "relaxed structure and formation energy", "method": {"name": "r²SCAN", "program": "dft", "known_error": "On oxides and halides in our tests, it missed measured formation enthalpies by 0.07 eV per atom and volumes by 1% on average. Its competing phases and elements may have used any of our builds. Put on one zero, their energies agreed within 0.13 meV per atom in nine of ten, but about one magnetic run in fifty ended in another state."}, "notes": ["A learned potential took the relaxation's first steps, and DFT finished it. No distortion of lower symmetry was looked for, except any that an order of spins or orbitals brings, so the crystal may be unstable against one.", "The values with spin–orbit coupling rest on a further run, with no atom moved. All the others leave it out.", "The hull is built from a list of measured and predicted phases of these elements, in the same method. Most of those were relaxed by a learned potential and then loosely by DFT, which in a few left the potential's cell as it was.", "In our tests the cohesive energies of 22 transition metals missed by 0.4 eV per atom on average, and a compound carries its elements' errors in proportion.", "A label such as Ti1 counts that element's sites, in the structure's order.", "The formation energy is relative to ω-Ti (lower in r²SCAN than its usual form), bcc W and O₂ molecules.", "The gap in r²SCAN is typically 20 to 30% too narrow, by our tests."], "values": {"formation_energy_eV_per_atom": -2.743, "energy_above_hull_meV_per_atom": 106, "cohesive_energy_eV_per_atom": 6.51, "band_gap_eV": 2.74, "gap_is_direct": false, "least_direct_gap_eV": 2.86, "density_g_per_cm3": 4.18, "volume_Å3_per_atom": 16.43, "magnetic_order": "none", "formation_energy_with_spin_orbit_eV_per_atom": -2.737, "band_gap_with_spin_orbit_eV": 2.73, "least_direct_gap_with_spin_orbit_eV": 2.85, "dimensions_of_bonding": 3, "is_polar": false, "nearest_neighbours_Å": {"Ti–O": 1.76, "W–O": 1.86}, "neighbours": {"Ti1 and Ti2": "4 O at 1.76 to 1.85 Å [TiO₄ tetrahedron]", "W": "6 O at 1.86 to 1.97 Å [WO₆ octahedron, angles 87 to 93°]", "O1, O2, O3, O4, O5 and O6": "1 Ti at 1.76 to 1.85 Å and 1 W at 1.86 to 1.97 Å (Ti–O–W 146 to 172°)"}, "shortest_distances_of_other_pairs_Å": {"Ti–W": 3.56}, "lowest_mixture_of_other_formulas": [{"formula": "TiO2", "space_group": "I4_1/amd", "share_of_atoms": 0.529, "formation_energy_eV_per_atom": -3.326, "structure_is_from": "the Materials Project"}, {"formula": "WO3", "space_group": "Pbcn", "share_of_atoms": 0.471, "formation_energy_eV_per_atom": -2.313, "structure_is_from": "the Materials Project"}], "energy_above_that_mixture_meV_per_atom": 106}, "structure": {"cell": {"a": 12.956, "b": 9.249, "c": 9.326}, "sites": [["Ti", "4c", 0, 0.025, 0.25], ["Ti", "8d", 0.1411, 0.3925, 0.615], ["W", "8d", 0.1208, 0.2481, 0.9677], ["O", "8d", 0.0219, 0.3146, 0.5668], ["O", "8d", 0.0676, 0.1383, 0.1222], ["O", "8d", 0.0915, 0.0895, 0.8415], ["O", "8d", 0.1373, 0.4132, 0.0842], ["O", "8d", 0.1628, 0.3559, 0.8034], ["O", "8d", 0.2459, 0.3146, 0.5052]], "relaxed_in": "r²SCAN", "before_relaxation": {"source": "a calculated one from the Alexandria database", "space_group": "Pbcn", "cell": {"a": 13.132, "b": 9.384, "c": 9.454}, "sites": [["Ti", "4c", 0, 0.0278, 0.25], ["Ti", "8d", 0.1429, 0.3912, 0.6121], ["W", "8d", 0.1183, 0.2491, 0.9673], ["O", "8d", 0.0228, 0.315, 0.562], ["O", "8d", 0.0702, 0.1412, 0.128], ["O", "8d", 0.0885, 0.0863, 0.8462], ["O", "8d", 0.1399, 0.4165, 0.0822], ["O", "8d", 0.161, 0.3528, 0.7998], ["O", "8d", 0.2459, 0.3139, 0.5038]]}}, "notes_on_the_results": {"notes": ["Through its 4 O, each Ti shares corners with 4 W. Through its 6 O, W shares corners with 6 Ti.", "The TiO₂ in the mixture lies 14 meV per atom below its usual form, which is in space group P4_2/mnm (COD 9001681).", "No other structure of this formula was found to lie lower.", "No moments survive from a start with parallel spins.", "The band gap is indirect, from Γ to the zone-boundary point k = (0, 0.5, 0). The least direct gap lies at the zone-boundary point k = (0, 0.5, 0). Here k is in the reciprocal axes of the conventional cell."]}, "run_times": {"relaxation_and_ground_state": ["The learned potential PET-MAD, first guess at the structure, which DFT may not use (68 atoms): 19 s on 4 vCPUs (AMD EPYC).", "r²SCAN single point, 2 runs (68 atoms): 23 s (8 k-points, spin-polarised) and 24 s (36 k-points) on 16 vCPUs (AMD EPYC).", "r²SCAN single point (68 atoms, 8 k-points): 29 s on 4 vCPUs (AMD EPYC).", "r²SCAN relaxation (68 atoms, 8 k-points, 7 steps): 25 s on 16 vCPUs (AMD EPYC).", "r²SCAN single point with band energies, 2 runs (68 atoms, 8 k-points): 30 s (bands at 15 k-points) and 40 s (bands at 48 k-points) on 16 vCPUs (AMD EPYC).", "r²SCAN+SOC single point with band energies (68 atoms, 8 k-points, bands at 12 k-points): 93 s on 16 vCPUs (AMD EPYC).", "Together these used 66 vCPU-minutes."]}}